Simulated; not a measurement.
{"material": "amorphous Ga₀.₇Al₀.₃O₀.₉₁N₀.₃₉ on GaN", "family": "amorphous insulators on GaN and silicon carbide", "design": {"channel": "GaN", "host": "Ga", "guest": "Al", "share": 0.3, "nitrogen": 0.3}, "what": "one cell of amorphous Ga₀.₇Al₀.₃O₀.₉₁N₀.₃₉", "formula": "Al17Ga39N22O51", "method": "Quenched from the melt with the learned potential PET-MAD, which also gave the vibrations, and relaxed with its cell in r²SCAN (our DFT code). The gap with vibrations is from one snapshot, so its difference from the gap at rest is noisy. A gap is at Γ. It passes over one filled level for every 20 anions, and up to as many empty ones that are spread over fewer than ten atoms. The optical permittivity is from r²SCAN in VASP.", "check_against_measurements": {"summary": "Barriers for holes were compared with 18 photoemission values from three groups, mostly of simple oxides on GaN. A change of insulator within one group's values was 0.63 eV off, against 1.03 eV for predicting no change, but among the metal oxides alone it was hardly better than predicting no change. Barriers for electrons failed the same check (1.6 eV off, no better than no change), and oxynitrides, the interface's own dipole and the other properties are unchecked.", "properties": {"barrier for holes": {"bar": "missed, with an error in a change of 0.63 eV, where 0.5 was allowed and predicting no change gives 1.03", "least_change_taken_as_resolved": "0.65 eV"}}, "failed": {"barrier for electrons": "an error in a change of 1.63 eV, against a bar of 0.50 and 1.60 for predicting no change"}}, "known_limit": "Against 12 measured cases on GaN and SiC, ten of this method's conduction edges were within about 0.8 eV, as often high as low. MgO's was about 3 eV too low, and that of an oxide of Al and Ti 1.5 eV too high. So a change in the barrier for electrons between insulators was no better than predicting none.", "caveats": ["By our own rule, a cell is partly crystallised if its cations' strongest Bragg peak is over half a perfect crystal's. Glassy ones have 0.15 to 0.4 of it, and some lie between.", "The hybrid's gaps of these glasses can miss those of real films by about 2 eV either way. Silica's is 9.9 eV against a measured 8.9 (Afanas'ev and Stesmans, 2000), and MgO's barriers on GaN are 2.3 eV for holes and 0.1 for electrons, against a measured 1.2 and 2.8 (Supardan and colleagues, 2019)."], "quench_ps": 14.4, "partly_crystallised": false, "density_g_cm3": 4.472, "optical_permittivity_zz": 3.749, "gap_ev": {"r2scan": 2.317, "hse06": 3.246, "dielectric_dependent_pbe0": 4.125, "dielectric_dependent_pbe0_with_vibrations": 3.99}, "cations": {"Al": {"anions_around": 4.176, "median_bond_angstrom": 1.785}, "Ga": {"anions_around": 4.179, "median_bond_angstrom": 1.907}}, "largest_force_left_ev_angstrom": 0.023, "structure_from_learned_potential": {"lattice_angstrom": [[11.7, 0.0, 0.0], [0.0, 11.7, 0.0], [0.0, 0.0, 11.7]], "sites_fractional": [["N", 0.3948, 0.8283, 0.9607], ["Ga", 0.5216, 0.6211, 0.5247], ["Ga", 0.8538, 0.129, 0.0713], ["O", 0.0869, 0.4975, 0.3959], ["O", 0.3624, 0.3504, 0.0657], ["Al", 0.7183, 0.0423, 0.3979], ["Ga", 0.2079, 0.1643, 0.8676], ["Al", 0.931, 0.0819, 0.8516], ["N", 0.0034, 0.0789, 0.508], ["O", 0.2447, 0.4964, 0.6192], ["O", 0.8678, 0.5198, 0.5994], ["Al", 0.9769, 0.8758, 0.0331], ["O", 0.9184, 0.0024, 0.9806], ["O", 0.7658, 0.1838, 0.4175], ["O", 0.4927, 0.2453, 0.913], ["N", 0.5913, 0.0415, 0.2999], ["N", 0.9621, 0.1604, 0.1888], ["Ga", 0.3793, 0.411, 0.6338], ["Ga", 0.9636, 0.7038, 0.4818], ["N", 0.2624, 0.7813, 0.7305], ["Al", 0.9764, 0.5036, 0.0641], ["N", 0.2601, 0.3001, 0.4671], ["N", 0.8836, 0.7961, 0.1351], ["O", 0.0613, 0.5901, 0.1587], ["O", 0.7468, 0.4207, 0.3448], ["Ga", 0.1092, 0.0878, 0.1565], ["Ga", 0.7331, 0.753, 0.1037], ["O", 0.0115, 0.7919, 0.9158], ["O", 0.2396, 0.9002, 0.4367], ["Ga", 0.2362, 0.656, 0.6129], ["O", 0.5173, 0.679, 0.7951], ["O", 0.7015, 0.7977, 0.3645], ["O", 0.437, 0.1136, 0.477], ["Ga", 0.1943, 0.3305, 0.0461], ["O", 0.0351, 0.6454, 0.7598], ["N", 0.2117, 0.1542, 0.0442], ["Ga", 0.1523, 0.0358, 0.4519], ["N", 0.1141, 0.7079, 0.532], ["O", 0.4082, 0.9273, 0.6079], ["Al", 0.5404, 0.5365, 0.8352], ["Ga", 0.7177, 0.8151, 0.5259], ["O", 0.8837, 0.5667, 0.9619], ["Ga", 0.7566, 0.5987, 0.6698], ["Ga", 0.6539, 0.251, 0.9645], ["O", 0.6861, 0.5254, 0.8015], ["O", 0.9663, 0.3096, 0.3649], ["N", 0.0164, 0.7957, 0.34], ["Ga", 0.451, 0.4864, 0.1227], ["Ga", 0.9543, 0.9511, 0.6148], ["Ga", 0.9379, 0.9024, 0.2565], ["O", 0.9114, 0.4076, 0.8105], ["Al", 0.2621, 0.9554, 0.685], ["Ga", 0.9557, 0.6818, 0.239], ["Al", 0.9883, 0.3012, 0.8872], ["O", 0.7245, 0.3916, 0.0214], ["Al", 0.494, 0.159, 0.3445], ["O", 0.3819, 0.2536, 0.6697], ["O", 0.4686, 0.4699, 0.523], ["Ga", 0.387, 0.761, 0.8207], ["O", 0.5535, 0.291, 0.3835], ["O", 0.4457, 0.6502, 0.1366], ["N", 0.674, 0.97, 0.5354], ["N", 0.6079, 0.8603, 0.1416], ["Ga", 0.509, 0.7676, 0.0512], ["O", 0.4529, 0.0587, 0.0637], ["Ga", 0.1033, 0.783, 0.7722], ["O", 0.2504, 0.6682, 0.2991], ["Al", 0.4004, 0.3705, 0.9093], ["Al", 0.6578, 0.7556, 0.8234], ["N", 0.5984, 0.1258, 0.6984], ["Ga", 0.723, 0.4477, 0.1735], ["Al", 0.9149, 0.3946, 0.6599], ["O", 0.6266, 0.8946, 0.7912], ["O", 0.3803, 0.1976, 0.2542], ["Ga", 0.1835, 0.5185, 0.2666], ["O", 0.7024, 0.3084, 0.8259], ["N", 0.1666, 0.3596, 0.211], ["O", 0.8799, 0.2053, 0.9313], ["O", 0.0987, 0.9254, 0.6965], ["N", 0.6953, 0.1328, 0.0604], ["O", 0.8587, 0.2508, 0.6539], ["N", 0.0442, 0.3731, 0.0128], ["O", 0.0479, 0.3442, 0.6095], ["O", 0.5683, 0.4165, 0.1976], ["O", 0.8951, 0.4397, 0.1828], ["Ga", 0.9216, 0.1551, 0.3691], ["Ga", 0.7085, 0.6334, 0.3402], ["N", 0.8721, 0.6161, 0.3715], ["Ga", 0.0066, 0.3164, 0.1954], ["Ga", 0.2406, 0.2614, 0.3162], ["Ga", 0.5303, 0.0304, 0.5792], ["O", 0.0627, 0.9373, 0.1452], ["O", 0.8779, 0.8196, 0.5568], ["O", 0.4388, 0.4449, 0.7744], ["Ga", 0.1531, 0.4113, 0.5124], ["Ga", 0.4621, 0.1628, 0.7782], ["O", 0.848, 0.0055, 0.3279], ["O", 0.4847, 0.4917, 0.9667], ["O", 0.1683, 0.1108, 0.3102], ["O", 0.2596, 0.317, 0.881], ["O", 0.7229, 0.611, 0.1803], ["Ga", 0.4998, 0.4404, 0.3549], ["O", 0.3764, 0.7001, 0.5338], ["Ga", 0.4119, 0.6603, 0.2933], ["Ga", 0.9099, 0.4588, 0.3641], ["Al", 0.3729, 0.8446, 0.4853], ["Ga", 0.3657, 0.1865, 0.0983], ["O", 0.6474, 0.7185, 0.9715], ["N", 0.3274, 0.0561, 0.8135], ["Ga", 0.7104, 0.9984, 0.7137], ["N", 0.0583, 0.1752, 0.8023], ["Al", 0.3245, 0.1882, 0.5486], ["O", 0.441, 0.8197, 0.3523], ["Al", 0.6929, 0.3147, 0.4391], ["Al", 0.7055, 0.2538, 0.6857], ["Ga", 0.577, 0.8752, 0.2995], ["Al", 0.7803, 0.4395, 0.8867], ["N", 0.65, 0.6873, 0.5945], ["N", 0.5506, 0.5996, 0.3657], ["O", 0.6751, 0.3503, 0.5799], ["O", 0.3641, 0.4871, 0.2695], ["O", 0.2329, 0.0759, 0.5881], ["Al", 0.928, 0.6711, 0.8592], ["N", 0.8654, 0.015, 0.7305], ["Ga", 0.6038, 0.0274, 0.1299], ["O", 0.8008, 0.7117, 0.7857], ["Ga", 0.1626, 0.765, 0.3902], ["Ga", 0.0099, 0.1865, 0.6389], ["Ga", 0.3843, 0.9804, 0.9448]]}, "structure_after_r2scan": {"lattice_angstrom": [[11.555, -0.017, -0.027], [-0.017, 11.765, -0.01], [-0.027, -0.01, 11.751]], "sites_fractional": [["N", 0.3927, 0.8293, 0.9593], ["Ga", 0.5215, 0.6196, 0.5239], ["Ga", 0.8553, 0.129, 0.0705], ["O", 0.0875, 0.4964, 0.3962], ["O", 0.3635, 0.3498, 0.0655], ["Al", 0.7194, 0.042, 0.3987], ["Ga", 0.2082, 0.1645, 0.8683], ["Al", 0.9311, 0.0815, 0.8515], ["N", 0.0033, 0.0793, 0.5081], ["O", 0.2449, 0.4965, 0.6199], ["O", 0.8658, 0.5179, 0.5995], ["Al", 0.9787, 0.876, 0.033], ["O", 0.9199, 0.0022, 0.9802], ["O", 0.7667, 0.1826, 0.4198], ["O", 0.492, 0.244, 0.9128], ["N", 0.591, 0.0411, 0.3], ["N", 0.9628, 0.1606, 0.1888], ["Ga", 0.3808, 0.4104, 0.634], ["Ga", 0.9626, 0.707, 0.4796], ["N", 0.2624, 0.7823, 0.7285], ["Al", 0.977, 0.5026, 0.0648], ["N", 0.2603, 0.3008, 0.4664], ["N", 0.8845, 0.7968, 0.1348], ["O", 0.0625, 0.5885, 0.1601], ["O", 0.7478, 0.4188, 0.3465], ["Ga", 0.1108, 0.0885, 0.1576], ["Ga", 0.7321, 0.7532, 0.1044], ["O", 0.0144, 0.7923, 0.9162], ["O", 0.24, 0.9003, 0.4373], ["Ga", 0.2359, 0.6555, 0.613], ["O", 0.5171, 0.6787, 0.7954], ["O", 0.7022, 0.7978, 0.3642], ["O", 0.4368, 0.1156, 0.476], ["Ga", 0.1934, 0.3292, 0.0474], ["O", 0.0345, 0.6455, 0.76], ["N", 0.2114, 0.1555, 0.0441], ["Ga", 0.153, 0.0351, 0.4526], ["N", 0.1137, 0.7083, 0.5317], ["O", 0.4079, 0.9278, 0.6076], ["Al", 0.5395, 0.5372, 0.8359], ["Ga", 0.7164, 0.8148, 0.5252], ["O", 0.8847, 0.5662, 0.9624], ["Ga", 0.7575, 0.6005, 0.6711], ["Ga", 0.6553, 0.2502, 0.9642], ["O", 0.6863, 0.5251, 0.8013], ["O", 0.9665, 0.3095, 0.3645], ["N", 0.0163, 0.7962, 0.3398], ["Ga", 0.4508, 0.4873, 0.1222], ["Ga", 0.9538, 0.9528, 0.6143], ["Ga", 0.9397, 0.9032, 0.2556], ["O", 0.911, 0.4069, 0.8101], ["Al", 0.2621, 0.9565, 0.6846], ["Ga", 0.9562, 0.6819, 0.2384], ["Al", 0.9885, 0.3009, 0.8862], ["O", 0.7255, 0.3911, 0.0211], ["Al", 0.4939, 0.159, 0.3438], ["O", 0.3815, 0.2538, 0.6699], ["O", 0.4683, 0.4694, 0.5218], ["Ga", 0.3876, 0.7636, 0.8191], ["O", 0.5536, 0.2909, 0.3813], ["O", 0.4454, 0.6508, 0.1369], ["N", 0.6732, 0.9694, 0.535], ["N", 0.607, 0.8612, 0.1422], ["Ga", 0.5063, 0.7689, 0.0519], ["O", 0.4526, 0.0582, 0.0633], ["Ga", 0.1024, 0.7835, 0.7693], ["O", 0.2507, 0.6671, 0.3012], ["Al", 0.4006, 0.3698, 0.9095], ["Al", 0.6573, 0.7564, 0.8252], ["N", 0.5974, 0.1245, 0.6983], ["Ga", 0.7239, 0.4487, 0.1733], ["Al", 0.9137, 0.3939, 0.6602], ["O", 0.6252, 0.8939, 0.7911], ["O", 0.3799, 0.1972, 0.2526], ["Ga", 0.1848, 0.5166, 0.2676], ["O", 0.7005, 0.3085, 0.8256], ["N", 0.166, 0.3587, 0.2114], ["O", 0.8797, 0.2044, 0.9308], ["O", 0.0987, 0.9265, 0.6959], ["N", 0.6952, 0.1336, 0.0618], ["O", 0.8574, 0.2505, 0.6547], ["N", 0.0431, 0.3728, 0.0123], ["O", 0.0473, 0.3436, 0.6085], ["O", 0.5688, 0.4173, 0.1974], ["O", 0.8951, 0.4398, 0.1833], ["Ga", 0.9237, 0.1547, 0.3693], ["Ga", 0.7088, 0.6349, 0.3392], ["N", 0.8728, 0.6164, 0.3705], ["Ga", 0.0049, 0.316, 0.1975], ["Ga", 0.2404, 0.2614, 0.3162], ["Ga", 0.5291, 0.0319, 0.5779], ["O", 0.0643, 0.9386, 0.1455], ["O", 0.8778, 0.8213, 0.5569], ["O", 0.4385, 0.4443, 0.7751], ["Ga", 0.1533, 0.4113, 0.5127], ["Ga", 0.4609, 0.1627, 0.7779], ["O", 0.8489, 0.0058, 0.3268], ["O", 0.4835, 0.4926, 0.9667], ["O", 0.168, 0.1103, 0.3118], ["O", 0.2588, 0.3163, 0.8809], ["O", 0.7225, 0.6118, 0.1798], ["Ga", 0.5009, 0.4402, 0.3541], ["O", 0.3767, 0.6996, 0.5342], ["Ga", 0.413, 0.6605, 0.2932], ["Ga", 0.9104, 0.4596, 0.366], ["Al", 0.3737, 0.8431, 0.4869], ["Ga", 0.3672, 0.187, 0.0974], ["O", 0.6458, 0.7205, 0.9722], ["N", 0.3273, 0.0558, 0.8134], ["Ga", 0.709, 0.9965, 0.7116], ["N", 0.0578, 0.1758, 0.8016], ["Al", 0.3244, 0.1897, 0.5483], ["O", 0.4424, 0.8186, 0.355], ["Al", 0.6936, 0.3135, 0.4398], ["Al", 0.7032, 0.2528, 0.6861], ["Ga", 0.5772, 0.8761, 0.2993], ["Al", 0.7796, 0.439, 0.8865], ["N", 0.6503, 0.6872, 0.5936], ["N", 0.5509, 0.5986, 0.3658], ["O", 0.6719, 0.3472, 0.5798], ["O", 0.3636, 0.4864, 0.2682], ["O", 0.2334, 0.0769, 0.5882], ["Al", 0.9295, 0.671, 0.8617], ["N", 0.8652, 0.0155, 0.7301], ["Ga", 0.6039, 0.0275, 0.131], ["O", 0.801, 0.712, 0.7878], ["Ga", 0.1637, 0.7645, 0.3908], ["Ga", 0.0092, 0.1864, 0.6385], ["Ga", 0.3847, 0.9806, 0.9438]]}, "run_times": ["r²SCAN and HSE06 on the channel's crystal in our DFT code (4 atoms): 11 s on 16 vCPUs (Intel Xeon).", "melt, quench and vibrations of the glass with PET-MAD, 6 runs (129 atoms): 3,050 to 4,004 s each on 4 vCPUs (AMD EPYC).", "r²SCAN relaxation of the glass in our DFT code, 6 runs (129 atoms): 147 to 541 s each on 16 vCPUs (AMD EPYC, Intel Xeon).", "levels of the glass in our DFT code, once with HSE06 and twice with dielectric-dependent PBE0, 6 runs (129 atoms): 323 to 1,130 s each on 16 vCPUs (AMD EPYC, Intel Xeon).", "melt and quench of the insulator on the channel with PET-MAD, 10 runs (314 atoms): 800 to 1,915 s each on 16 vCPUs (AMD EPYC, Intel Xeon).", "r²SCAN relaxation of the stack in our DFT code, 10 runs (404 atoms): 433 to 1,512 s each on 16 vCPUs (Intel Xeon)."]}